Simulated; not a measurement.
{"step": "SiCl3N(CH3)2* → N(CH3)2* + SiCl3*", "face": "MnP-type RhSi(011)", "about": "Part of a network of reactions for the thermal atomic layer deposition of RhSi on itself. The slab was cut from the crystal at rev-vdW-DF2's lattice (a = 5.570, b = 3.107, c = 6.393 Å), and is 7.0 Å thick, with its lowest 50% of atoms held and Si outermost. In rev-vdW-DF2 it had the lowest surface energy of 38 endings of 9 low-index faces that aren't polar, each in its smallest cell, at chemical potentials midway between those of the film's equilibria with its two neighbouring solids. In rev-vdW-DF2's tests of this slab with Cl, CO and an adatom, a finer k-mesh than the energies' moved an energy of adsorption by up to 0.02 eV (1.2%), and more held layers by 0.05 eV (3.8%), where the percentages are of those energies' mean size. The film is taken to be this form of the crystal, though it may grow in another, or be amorphous.", "method": "Plane-wave PAW DFT in our DFT code. rev-vdW-DF2 made the structures and vibrations, from starts that learned potentials proposed, and r²SCAN+rVV10, optB88-vdW and RPBE are single points on those structures. optB88-vdW is close kin to rev-vdW-DF2, so their agreement shows little, and RPBE has no dispersion, so it binds large fragments too weakly. A star marks what is adsorbed. Each fragment is alone in its cell on a clean face, where a film that grows is crowded and rough. Energies are electronic, with no zero-point energy unless they say so. The slab is Rh48Si48, with its lowest 48 atoms held, in a cell of 1.58 nm² by 25 Å, with a dipole correction. Its k-mesh is 2×2 shifted for structures and 2×2 shifted for energies, which are extrapolated from a Gaussian smearing of 0.2 eV. Each energy had a search for lower electronic states. rev-vdW-DF2's also tested for a magnet, and the other methods have spin only where it found one. Wavenumbers are with the slab held still, so by the reduced mass the stretch of a bond to one of its atoms is too low, by up to about half where that atom is much the lighter. Reactants and products are each at their lowest found, and apart, from runs that aren't among those timed here. For a metal complex that any cycle doses, a whole silane, H2, O2, O3 and N2O, that is only among the forms in which it lands from the gas. Free molecules and solids were relaxed in rev-vdW-DF2 too, in cells and meshes of their own, and each method has one cutoff for them and the slab. Atoms count as bonded within 1.22 times the sum of their covalent radii plus 0.1 Å, and hollows of different stacking aren't told apart.", "search": "The learned potential PET-MAD began 36 scans and 80 guesses with the bonds half made, and refined the lowest, which it also tried at 24 other places. Another learned potential climbed from 32 copies of the lowest tops. DFT tried 1 of the lowest paths, and a lower one may exist. Moves between sites and conformers are taken to be faster than the step. One calculator jumped between all these structures, which is the likely cause of any warning on its trajectory's energy.", "known_errors": ["Against 15 barriers of small molecules on Ru, Rh, Ir and NiAl, derived from measurements (three are those of functionals that match molecular beams, one of them RPBE), the mean absolute error was 0.41 eV (46% of the mean size) in rev-vdW-DF2, 0.50 (55%) in r²SCAN+rVV10, 0.35 (39%) in optB88-vdW and 0.16 (18%) in RPBE. On average rev-vdW-DF2 put the 7 from the gas 0.56 eV (77%) too low, the 5 splittings on the surface 0.29 eV (31%) too low and the 3 recombinations 0.28 eV (22%) too high. In rev-vdW-DF2, 29 differences between them of over 0.2 eV (0.87 on average) were 58% off, and 86% had the right sign. So rev-vdW-DF2 missed our pass mark (0.2 eV and 25%, with differences under 50% off and 85% right in sign). RPBE met it. Trends between faces are barely tested. No measured case had a halogen, a precursor or a large ligand, or was on Mo or a silicide.", "A random 162 steps were searched again on PET-MAD alone, about three times as hard and from another seed. In rev-vdW-DF2 its top was over 0.1 eV lower (about 14% of a typical barrier) in 24, and that much higher in 11. Only 10 of the lower ones were converged saddles that lead to the products, and those were at most 0.5 eV lower.", "As a test of the program alone, VASP made r²SCAN+rVV10 single points on the same structures for 1099 steps of smaller fragments without spin. Its barriers differed from our DFT code's by a mean 0.004 eV (0.6% of their mean size), and by at most 0.03."], "outcome": "The top is a saddle that was converged on DFT's forces, with a negative curvature along its mode. DFT relaxations from its two sides gave the structures before and after it. Those could stop at 0.05 eV/Å, so either may be a shelf and no true minimum.", "top_above_the_reactants_eV": {"rev-vdW-DF2": 0.46, "r²SCAN+rVV10": 0.52, "optB88-vdW": 0.5, "RPBE": 0.72, "range": "0.26 eV, 47% of their mean size (0.06 eV without RPBE)"}, "top_above_the_free_molecule_eV": {"rev-vdW-DF2": -0.55, "r²SCAN+rVV10": -0.67, "optB88-vdW": -0.61, "RPBE": 1.07, "range": "1.74 eV, 240% of their mean size (0.12 eV without RPBE)", "signs": "differ, but only by RPBE's"}, "reaction_energy_eV": {"rev-vdW-DF2": -0.72, "r²SCAN+rVV10": -0.67, "optB88-vdW": -0.69, "RPBE": -0.72, "range": "0.05 eV, 7% of their mean size (0.05 eV without RPBE)", "signs": "agree"}, "rates": {"about": "By transition-state theory, at kT/h over the highest in free energy of the top and the two sides, with no tunnelling, diffusion or count of equivalent paths. Where two fragments meet, a constant is per site, and is to be multiplied by both coverages. The adsorbate's atoms vibrate harmonically on a rigid slab, with imaginary modes and those under 50 cm⁻¹ raised to that, which understates the entropy of what is loosely bound.", "°C": [200, 300, 400], "forward": {"rev-vdW-DF2_zero_point_change_to_the_top_eV": -0.02, "rev-vdW-DF2_prefactor_over_the_top_at_300_°C_per_s": "1.6e+12", "log10_rate_constant_per_s": {"rev-vdW-DF2": [7.5, 8.3, 8.9], "r²SCAN+rVV10": [6.9, 7.8, 8.5], "optB88-vdW": [7.1, 8.0, 8.6], "RPBE": [4.7, 6.0, 7.0], "range": [2.8, 2.3, 1.9], "range_without_RPBE": [0.6, 0.5, 0.4]}}, "backward": {"rev-vdW-DF2_zero_point_change_to_the_top_eV": 0.05, "rev-vdW-DF2_prefactor_over_the_top_at_300_°C_per_s": "8.4e+10", "log10_rate_constant_per_s": {"rev-vdW-DF2": [-2.1, 0.1, 1.7], "r²SCAN+rVV10": [-2.2, 0.0, 1.6], "optB88-vdW": [-2.3, 0.0, 1.6], "RPBE": [-4.8, -2.1, -0.2], "range": [2.7, 2.2, 1.9], "range_without_RPBE": [0.2, 0.1, 0.1]}}, "from_the_gas": {"about": "Of an ideal gas that is trapped at every collision, and then either leaves or takes this step, on 15 sites a nm².", "collisions_per_site_and_s_at_10_Pa": [6000.0, 5500.0, 5100.0], "log10_chance_per_collision": {"rev-vdW-DF2": [-1.1, -1.9, -2.5], "r²SCAN+rVV10": [-0.2, -1.0, -1.6], "optB88-vdW": [-0.6, -1.4, -2.1], "RPBE": [-18.4, -16.2, -14.6], "range": [18.2, 15.2, 13.0], "range_without_RPBE": [0.9, 0.9, 0.9]}}}, "in_rev-vdW-DF2": {"apart": {"SiCl3N(CH3)2*": "N to 1 Si", "N(CH3)2*": "N to 1 Si", "SiCl3*": "Si to 1 Rh"}, "along_the_path": {"before": {"eV_against_the_top_on_the_structures_mesh": -0.46, "parting_N5–Si10_Å": 1.8, "bonded": "N to 1 Si"}, "top": {"eV_against_the_top_on_the_structures_mesh": 0.0, "parting_N5–Si10_Å": 1.91, "bonded": "N to 1 Si"}, "after": {"eV_against_the_top_on_the_structures_mesh": -1.73, "parting_N5–Si10_Å": 3.98, "bonded": "N to 1 Si; Si to 2 Rh; Cl to 1 Si"}}, "at_the_top": {"bonds_to_the_slab_Å": {"N5–Si(s)": [1.96]}, "own_bonds_Å": {"C1–N5": 1.5, "N5–C6": 1.5, "N5–Si10": 1.91, "Si10–Cl11": 2.11, "Si10–Cl12": 2.1, "Si10–Cl13": 2.07}, "bader_charge_e": -0.31, "bader_charges_e": {"C1": 0.25, "N5": -1.5, "C6": 0.26, "Si10": 2.58, "Cl11": -0.72, "Cl12": -0.7, "Cl13": -0.72}, "work_function_eV": {"clean": 4.84, "with_it": 4.54}, "largest_move_of_a_slab_atom_Å": 0.15, "wavenumbers_cm-1": "85i 30 42 65 85 99 128 150 185 214 225 247 258 277 284 306 405 442 527 532 545 839 972 1070 1081 1144 1190 1375 1402 1412 1424 1434 1446 2927 2943 3002 3028 3029 3065", "structure_Å": "C1 0.00 0.00 2.52; H2 -0.03 -0.08 3.62; H3 -0.67 0.80 2.17; H4 -0.33 -0.95 2.07; N5 1.40 0.33 2.09; C6 1.79 1.60 2.77; H7 2.84 1.84 2.54; H8 1.15 2.40 2.37; H9 1.66 1.50 3.85; Si10 2.61 -1.11 2.44; Cl11 2.34 -1.04 4.53; Cl12 2.70 -3.21 2.36; Cl13 4.51 -0.30 2.23; Si(s) 1.54 0.45 0.14"}}, "notes": ["SiCl3N(CH3)2* is taken as it lands from the gas, with no full bond from its Si to the slab. A form with one may be much lower, and may be the one in which it lands on another face.", "Past the top further bonds part, to give N(CH3)2* + SiCl2* + Cl*, so the path doesn't end at the equation's products, and any backward rate follows only from detailed balance.", "In RPBE the reactant lies above the free molecule at this structure, so that method's rates here mean little."], "run_times": ["a search for a fragment's poses with the learned potential PET-MAD (109 atoms): 1,494 s on 16 vCPUs (Intel Xeon).", "a search for a step's saddles with the learned potential PET-MAD (109 atoms): 3,338 s on 16 vCPUs (AMD EPYC).", "rev-vdW-DF2 search for a saddle and its ends in our DFT code, with the learned potential PET-MAD choosing the steps (109 atoms): 1,003 s on 16 vCPUs (Intel Xeon).", "rev-vdW-DF2 relaxation of a slab in our DFT code (96 atoms): 34 s on 16 vCPUs (AMD EPYC).", "rev-vdW-DF2 single point on a slab in our DFT code, with a search for lower electronic states, 3 runs (96 to 109 atoms): 30 to 442 s each on 16 vCPUs (AMD EPYC, Intel Xeon).", "r²SCAN+rVV10 single point on a slab in our DFT code, with a search for lower electronic states, 2 runs (96 to 109 atoms): 138 to 700 s each on 16 vCPUs (AMD EPYC, Intel Xeon).", "optB88-vdW single point on a slab in our DFT code, with a search for lower electronic states, 2 runs (96 to 109 atoms): 26 to 693 s each on 16 vCPUs (AMD EPYC, Intel Xeon).", "RPBE single point on a slab in our DFT code, with a search for lower electronic states, 2 runs (96 to 109 atoms): 19 to 62 s each on 16 vCPUs (AMD EPYC, Intel Xeon).", "searches for saddles and their ends with a learned potential, and not DFT (109 atoms): 21 s on one shared H100.", "rev-vdW-DF2 force constants of an adsorbate by finite differences in our DFT code, 3 runs (109 atoms): 696 to 1,420 s each on 16 vCPUs (AMD EPYC, Intel Xeon)."]}